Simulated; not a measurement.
{"formula": "CsCrAs2O7", "space_group": "P2_1/c", "property": "band gap", "method": {"name": "HSE06, without phonons or spin–orbit coupling", "program": "dft", "known_error": "In our tests on 44 magnetic insulators of 3d metals, HSE06 missed the measured gap, mostly an edge of absorption, by 0.7 eV on average, and was usually too wide."}, "notes": ["Whether the gap is direct is judged in the zone of the magnetic cell, which is twice as large as the crystal's primitive cell and folds its bands.", "Excitations within a partly filled d shell can absorb light far below this gap.", "The remaining notes are on the crystal's structure and ground state.", "r²SCAN+U can choose the wrong magnetic order, or give one to a crystal that really has none."], "values": {"band_gap_eV": 4.37, "gap_type": "direct", "least_direct_gap_eV": 4.37, "sizes_of_the_largest_moments_within_atomic_spheres_μB": {"Cr": 2.45}}, "structure": {"cell": {"a": 7.94, "b": 10.115, "c": 8.685, "beta": 105.92}, "sites": [["Cs", "4e", 0.1792, 0.1965, 0.0441], ["Cr", "4e", 0.2393, 0.6009, 0.2668], ["As", "4e", 0.1358, 0.5895, 0.8408], ["As", "4e", 0.4304, 0.6315, 0.686], ["O", "4e", 0.0169, 0.5074, 0.276], ["O", "4e", 0.0968, 0.7404, 0.7587], ["O", "4e", 0.1523, 0.5804, 0.0334], ["O", "4e", 0.2956, 0.6054, 0.505], ["O", "4e", 0.3372, 0.5361, 0.8134], ["O", "4e", 0.3655, 0.075, 0.7817], ["O", "4e", 0.4414, 0.7116, 0.2531]], "relaxed_in": "r²SCAN+U (U = 1 eV on Cr)", "starting_structure": "a measured one from the Crystallography Open Database"}, "ground_state": {"method": "r²SCAN+U", "program": "dft", "energy_above_hull_meV_per_atom": 0, "band_gap_eV": 2.85, "magnetic_order": "antiferromagnetic"}, "run_times": {"this_property": ["HSE06 single point with band energies (88 atoms, 4 k-points, bands at 1 k-point, spin-polarised): 1.8 min on 32 vCPUs (AMD EPYC)."]}}